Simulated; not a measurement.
{"formula": "Ba2AgZn4Ge3", "space_group": "P-4m2", "property": "electric field gradients and quadrupole couplings", "method": {"name": "r²SCAN", "program": "dft", "known_error": "In our tests on 74 crystals, 83 quadrupole couplings of various elements lay typically 10% from the measured ones, and within 25% four times in five, though small ones can be far off."}, "notes": ["The gradients are for atoms at rest. Vzz is the tensor's principal value of largest size. A coupling is the size of eQVzz/h, for the isotope's tabulated quadrupole moment Q (Stone, IAEA, INDC(NDS)-0833, 2021). A site's number counts its element's sites in the structure's order."], "caution": "Some of these results are doubtful; see the notes after them.", "values": {"sites": {"Ba": {"Vzz_1e21_V_per_m2": 3.67, "asymmetry": 0.43, "isotope": "137Ba", "quadrupole_coupling_size_MHz": 21.0, "highest_NQR_line_MHz": 10.8}, "Ag": {"Vzz_1e21_V_per_m2": 8.87, "asymmetry": 0.0}, "Zn1": {"Vzz_1e21_V_per_m2": -1.79, "asymmetry": 0.0, "Vzz_axis": "along c", "isotope": "67Zn", "quadrupole_coupling_size_MHz": 5.27, "highest_NQR_line_MHz": 1.58}, "Zn2": {"Vzz_1e21_V_per_m2": -1.49, "asymmetry": 0.0, "Vzz_axis": "along c", "isotope": "67Zn", "quadrupole_coupling_size_MHz": 4.38, "highest_NQR_line_MHz": 1.32}, "Zn3": {"Vzz_1e21_V_per_m2": 3.69, "asymmetry": 0.24, "Vzz_axis": "at right angles to c", "isotope": "67Zn", "quadrupole_coupling_size_MHz": 10.9, "highest_NQR_line_MHz": 3.23}, "Ge1": {"Vzz_1e21_V_per_m2": -10.5, "asymmetry": 0.0, "isotope": "73Ge", "quadrupole_coupling_size_MHz": 49.8, "highest_NQR_line_MHz": 8.29}, "Ge2": {"Vzz_1e21_V_per_m2": 2.88, "asymmetry": 0.4, "isotope": "73Ge", "quadrupole_coupling_size_MHz": 13.7, "highest_NQR_line_MHz": 2.25}}}, "structure": {"cell": {"a": 4.541, "c": 10.572}, "sites": [["Ba", "2g", 0, 0.5, 0.2554], ["Ag", "1a", 0, 0, 0], ["Zn", "1c", 0.5, 0.5, 0.5], ["Zn", "1d", 0, 0, 0.5], ["Zn", "2g", 0, 0.5, 0.8734], ["Ge", "1b", 0.5, 0.5, 0], ["Ge", "2g", 0, 0.5, 0.6296]], "relaxed_in": "r²SCAN", "starting_structure": "a calculated one from the Alexandria database"}, "ground_state": {"method": "r²SCAN", "program": "dft", "energy_above_hull_meV_per_atom": 28, "magnetic_order": "none"}, "notes_on_the_results": {"notes": ["At Ba, Ag, Ge1 and Ge2, a coarser mesh of k-points may change the gradient by up to a quarter, or by 0.04 × 10²¹ V/m² where it is small."]}, "run_times": {"this_property": ["r²SCAN single point with electric field gradients (10 atoms, 1,800 k-points): 36 s on 16 vCPUs (AMD EPYC).", "r²SCAN single point with electric field gradients (10 atoms, 800 k-points): 56 s on 4 vCPUs (AMD EPYC).", "Together these used 13 vCPU-minutes."]}}